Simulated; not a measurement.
{"formula": "ZnInAlSe4", "space_group": "I-4", "property": "refractive index and optical absorption", "method": {"name": "r²SCAN+rVV10 by independent particles, moved to HSE06's gap, without excitons, local fields, phonons or spin–orbit coupling", "program": "dft", "known_error": "In our tests on 54 crystals with direct gaps over 1.2 eV, it missed the refractive index measured below the gap by 3% on average, while Abbe numbers were about a quarter too high, and absorption near the edge was often only half the measured."}, "notes": ["The onsets share the error of HSE06's gap. In our tests on 150 semiconductors to which it gave 1 to 4 eV, HSE06 missed the measured gap by 0.3 eV on average, and was up to about 1 eV too narrow in ionic ones.", "The remaining notes are on the crystal's structure and ground state.", "The gap in r²SCAN+rVV10 is typically 20 to 30% too narrow, by our tests."], "caution": "Some of these results are doubtful; see the notes after them.", "values": {"refractive_index_at_long_wavelengths": 2.52, "electronic_permittivity": 6.34, "refractive_index_at_589_nm": 2.71, "refractive_index_at_589_nm_by_polarisation": {"across c": 2.73, "along c": 2.67}, "birefringence_at_long_wavelengths": 0.04, "birefringence_at_589_nm": 0.064, "abbe_number": null, "onset_of_direct_absorption_at_1_per_μm_eV": 2.59, "onset_above_band_gap_eV": 0.03, "onset_of_direct_absorption_at_10_per_μm_eV": 3.33, "direct_absorption_at_589_nm_per_μm": 0, "efficiency_of_an_ideal_solar_cell_0.5_μm_thick_by_direct_absorption_percent": 10.7}, "structure": {"cell": {"a": 5.557, "c": 11.404}, "sites": [["Zn", "2a", 0, 0, 0], ["In", "2c", 0, 0.5, 0.25], ["Al", "2b", 0, 0, 0.5], ["Se", "8g", 0.2195, 0.2703, 0.6249]], "relaxed_in": "r²SCAN+rVV10", "starting_structure": "a calculated one from the Open Quantum Materials Database"}, "ground_state": {"method": "r²SCAN+rVV10", "program": "dft", "energy_above_hull_meV_per_atom": 2, "magnetic_order": "none"}, "notes_on_the_results": {"notes": ["Every transition is moved up by 0.47 eV, which makes the least direct gap 2.55 eV, as in HSE06. That is also its band gap.", "The transition across r²SCAN+rVV10's least direct gap, at Γ, is allowed: its Kane energy 2|p|²/m is 7.39 eV, as a mean over polarisations (11 across c and 0.00 along c). That is summed over the 2 transitions within about 0.03 eV of the lowest. Another strong transition lies only 0.06 eV higher, and isn't counted.", "The polarisations' onsets lie close together: their spread, from where one reaches 1 per μm to where all do, is 0.06 eV.", "Up to 10 eV, the mean ε₂, smoothed, has peaks of 5.8 at 3.8 eV and 12 at 6.2 eV.", "The mean index rises by 0.2420 from 656 to 486 nm, for an Abbe number of 7.1, which doesn't count, since the crystal absorbs at or near those wavelengths.", "Sunlight (AM1.5G) offers 5.6 mA/cm² above the band gap of 2.55 eV, of which a film 500 nm thick on a mirror, with no reflection at its front, absorbs 5.1. With only the radiative loss of a perfect absorber with that gap, a film's efficiency would be 10.7%.", "Spin–orbit coupling, which is left out, narrows the least direct gap by 0.14 eV, and may move the onsets by as much."]}, "run_times": {"this_property": ["HSE06 single point (7 atoms, 4×4×4 k-mesh): 14 s on 16 vCPUs (AMD EPYC).", "r²SCAN+rVV10 single point with independent-particle optics, 2 runs (7 atoms, 5×5×5 k-mesh): 26 s (1 k-point for the optics, 13 empty bands) and 2.2 min (33 empty bands) on 4 vCPUs (AMD EPYC).", "Together these used 14 vCPU-minutes."]}}